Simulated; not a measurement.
{"formula": "Rb2SiOSe2", "space_group": "C2/m", "property": "electric field gradients and quadrupole couplings", "method": {"name": "r²SCAN+rVV10", "program": "dft", "known_error": "In our tests on 74 crystals, 83 quadrupole couplings of various elements lay typically 10% from the measured ones, and within 25% four times in five, though small ones can be far off."}, "notes": ["The gradients are for atoms at rest. Vzz is the tensor's principal value of largest size. A coupling is the size of eQVzz/h, for the isotope's tabulated quadrupole moment Q (Stone, IAEA, INDC(NDS)-0833, 2021). A site's number counts its element's sites in the structure's order.", "The remaining notes are on the crystal's structure and ground state.", "The gap in r²SCAN+rVV10 is typically 20 to 30% too narrow, by our tests."], "caution": "Some of these results are doubtful; see the notes after them.", "values": {"sites": {"Rb1": {"Vzz_1e21_V_per_m2": -4.14, "asymmetry": 0.78, "Vzz_axis": "along b (towards a neighbouring Se)", "isotope": "87Rb", "quadrupole_coupling_size_MHz": 13.4, "highest_NQR_line_MHz": 7.32}, "Rb2": {"Vzz_1e21_V_per_m2": 4.36, "asymmetry": 0.62, "Vzz_axis": "towards a neighbouring Se", "isotope": "87Rb", "quadrupole_coupling_size_MHz": 14.1, "highest_NQR_line_MHz": 7.47}, "Si": {"Vzz_1e21_V_per_m2": 2.94, "asymmetry": 0.28}, "O": {"Vzz_1e21_V_per_m2": 6.49, "asymmetry": 0.87, "isotope": "17O", "quadrupole_coupling_size_MHz": 4.02, "highest_NQR_line_MHz": 1.09}, "Se1": {"Vzz_1e21_V_per_m2": 26.8, "asymmetry": 0.19}, "Se2": {"Vzz_1e21_V_per_m2": 27.1, "asymmetry": 0.15}}}, "structure": {"cell": {"a": 13.931, "b": 6.802, "c": 9.765, "beta": 130.28}, "sites": [["Rb", "4i", 0.0701, 0, 0.324], ["Rb", "4i", 0.2949, 0, 0.1935], ["Si", "4i", 0.401, 0, 0.8458], ["O", "4g", 0, 0.3245, 0], ["Se", "4i", 0.2145, 0, 0.776], ["Se", "4i", 0.3953, 0, 0.6141]], "relaxed_in": "r²SCAN+rVV10", "starting_structure": "a calculated one, made by putting other elements into a structure from the Materials Project or the Crystallography Open Database and relaxing it with the learned potential PET-OMat"}, "ground_state": {"method": "r²SCAN+rVV10", "program": "dft", "energy_above_hull_meV_per_atom": 76, "magnetic_order": "none"}, "notes_on_the_results": {"notes": ["Where the asymmetry is near 1, Vzz's sign and axis say little."]}, "run_times": {"this_property": ["r²SCAN+rVV10 single point with electric field gradients (12 atoms, 120 k-points): 6 s on 16 vCPUs (AMD EPYC)."]}}